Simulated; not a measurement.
{"formula": "Y6MoO12", "space_group": "R-3", "property": "point defect", "of": {"defect": "Mo on Y's site"}, "method": {"name": "r²SCAN supercell at one k-point, searched from several starting structures in PBEsol, corrected for its size, and set against HSE06's band edges, with the energies of the states that are stable or nearly so from a larger supercell of 152 atoms", "program": "VASP 6.6.1, with our DFT code for the band edges and the permittivity, and pydefect 0.10.1 for the correction", "known_error": "This sort of defect wasn't checked systematically, but donors' levels deeper than 0.1 eV were 0.4 eV from measured ones on average, and anion vacancies' 0.6 eV; formation energies were 0.5 eV off for Schottky and Frenkel pairs, nearly all in halides, and a like calculation of neutral oxygen vacancies was 0.8 eV off; those tests had no larger supercell."}, "notes": ["Charges from +3 to +1 were calculated, in a supercell of 76 atoms whose images lie 9.8 Å apart. There, at one mean-value k-point, away from Γ, VASP relaxed 19 defect structures with PBEsol, and then, with r²SCAN, the best at each charge that the defect held. A relaxation stops, often at its first step in the second functional, once it is predicted to gain under 4 meV more in the first or 8 meV in the second, and that gain is counted. One that runs out of steps may have up to 50 meV left. The size correction (after Kumagai and Oba) uses a static permittivity of 18 to 32 by axis.", "Where Mo has a partly filled d or f shell, its levels are less sure, since r²SCAN misplaces such a shell.", "Only the nearest neighbours are listed, so longer bonds may be left out. In such a compound of Mo, HSE06's gap may be too wide as well as too narrow, and the levels' depths err with it. The edges' error also passes into the formation energies of charged states, and of those with a shallow or localised carrier.", "The remaining notes are on the crystal's structure and ground state.", "The gap in r²SCAN is typically 20 to 30% too narrow, by our tests."], "caution": "Some of these results are doubtful; see the notes after them.", "structure": {"cell": {"a": 9.75, "c": 9.326}, "sites": [["Y", "18f", 0.0424, 0.2551, 0.6439], ["Mo", "3a", 0, 0, 0], ["O", "18f", 0.032, 0.2235, 0.4003], ["O", "18f", 0.038, 0.1828, 0.8879]], "relaxed_in": "r²SCAN", "starting_structure": "a calculated one from the Materials Cloud three-dimensional crystals database, as copied in the data set Massive Atomic Diversity"}, "values": {"host_band_gap_eV": 3.64, "stable_charges": [3, 2], "further_charges_may_be_stable": true, "transition_levels": [{"charges": "+3/+2", "above_valence_band_eV": null, "below_conduction_band_eV": null}], "formation_energy_with_fermi_level_at_valence_band_top_eV": {"+3": -6.95, "+2": null}, "formation_energy_with_fermi_level_in_mid_gap_eV": -1.48, "growth_for_these_energies": {"favours_the_defect": "most", "chemical_potentials_from_elements_at_0_K_eV": {"Mo": -1.96, "Y": -5.91}, "in_equilibrium_with": ["solid Y₅Mo₂O₁₂ from the Materials Project"]}, "opposite_growth": {"chemical_potentials_from_elements_at_0_K_eV": {"Mo": -6.25, "Y": -8.03}, "in_equilibrium_with": ["O₂ gas at 1000 K and 1 bar", "solid Y₂O₃ from the Materials Project"], "adds_to_formation_energy_eV": 2.17}, "unpaired_electrons": {"+3": 0, "+2": 1}}, "ground_state": {"method": "r²SCAN", "program": "our DFT code", "energy_above_hull_meV_per_atom": 0, "magnetic_order": "none"}, "notes_on_the_results": {"notes": ["Aligned by the mean electrostatic potential, HSE06's valence-band top lies 0.75 eV below r²SCAN's, and its conduction-band bottom 0.26 eV above r²SCAN's, whose gap is 2.64 eV with the supercell's settings. Unless it is said below, a deep level stays put while those edges move, so its depth changes by that edge's shift.", "With r²SCAN, VASP also relaxed the states that are stable or nearly so in a larger supercell, of 152 atoms whose images lie 12.9 Å apart, and corrected them likewise. That changed their energies by +0.13 eV at +3, +0.20 eV at +2 with the electron trapped, +0.20 eV at +2 with the electron trapped in another way and 0.00 eV at +1. The results include those changes, while the structures, the relaxation that follows a capture and any other state's energy are the first cell's. Counting from the valence-band top, the first cell alone gave (+3/+2) at 2.38 eV; (+2/+1) not settled; (+1/0) not settled. Not all of that is settled. A still larger cell might move the formation energy by up to as much again, either way.", "It isn't known whether the defect can turn negative.", "At a charge of +3, it has 6 O at 1.85 to 2.11 Å, where Y had 6 O at 2.18 to 2.42 Å. At a charge of +2 the defect has the localised electron. 69% of its orbital is on one Mo, with 10% on one O nearby. The Mo's 6 bonds to O, of 1.81 to 2.46 Å, change by between −0.06 and +0.12 Å.", "At a charge of +1 it or the atoms near it can rearrange, but the best such structure that was found misses being stable by 0.20 eV where it comes nearest: it has 6 O at 1.82 to 2.28 Å, where Y had 6 O at 2.18 to 2.42 Å.", "The following capture's numbers are only for information, and aren't settled, since the energy of one of its two charges isn't. At a charge of +2 the defect can capture a hole from the valence-band top, which frees 2.45 eV. The atoms then move, by 1.7 amu^½ Å in mass-weighted distance, and give 0.84 eV to phonons, so the emission peaks at 1.61 eV. Of that relaxation, 0.28 eV is the correction for the cell's size, mostly for the ions' polarisation beyond it. The motion and its forces are only those within the cell. By the forces that set off that motion, the phonons' mean energy is 72 meV, and so the Huang–Rhys factor is 12. That makes the band 0.58 eV wide at half its height in the cold, and 0.62 eV at 300 K. The two states' parabolas cross 0.78 eV up, which is the classical barrier to capture without light. Any error in HSE06's gap passes into these energies.", "These further numbers aren't settled. By r²SCAN's own states, at +3, +2 and +1, without the trapped one, (+2/+1) lies 0.29 eV below the conduction-band bottom.", "At a charge of +2 the electron settles deeply on Mo, whose empty d levels r²SCAN may put far too low, so that charge's energy and levels aren't settled. Whether a charge more negative than +2 is stable isn't known, since that turns on an energy that this method can't give.", "These numbers aren't settled, and are only for information. With the Fermi level at the valence-band top, the formation energy came out at −4.50 eV at a charge of +2, −1.04 eV or less at +1 and 2.53 eV or less at 0. A bound isn't a run's energy, but that of the next charge with a weakly bound carrier added. A localised carrier's energy is from an orbital of the distorted cell without it, and moves with its band edge from r²SCAN to HSE06. Counted from the valence-band top, the runs put the level (+3/+2) at 2.45 eV.", "O₂ is taken as no richer than at 1000 K and 1 bar, and all else is at 0 K. With the Fermi level less than 2.32 eV above the valence-band top its energy is below zero, so it would form until it had pushed the Fermi level back."]}, "run_times": {"this_property": ["Our DFT code, r²SCAN single point (19 atoms, 54 k-points): 7 s on 4 vCPUs (Intel Xeon 6975P-C).", "Our DFT code, HSE06 single point with band energies (19 atoms, 54 k-points, bands at 5 k-points): 1.8 min on 16 vCPUs (AMD EPYC).", "Our DFT code, r²SCAN single point with band energies (19 atoms, 100 k-points, bands at 4 k-points): 10 s on 4 vCPUs (Intel Xeon Platinum 8488C).", "Our DFT code, r²SCAN DFPT Γ-point phonons, permittivity and Born charges with their ground state (19 atoms, 81 k-points, further k-points of its own for the field's response): 40 s on 16 vCPUs (AMD EPYC).", "pydefect, finite-size charge corrections, 34 runs: 2 to 6 s each on 4 vCPUs, summing to 99 s.", "Its runs, timed or not, include those on the perfect crystal, and any on an element, but not those behind its hull of competing phases."]}}